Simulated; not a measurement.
{"material": "amorphous La₀.₆Ga₀.₄O₁.₅ on 4H-SiC", "family": "amorphous insulators on GaN and silicon carbide", "design": {"channel": "4H-SiC", "host": "La", "guest": "Ga", "share": 0.4, "nitrogen": 0}, "what": "one periodic stack of amorphous La₀.₆Ga₀.₄O₁.₅ and 4H-SiC(0001), with two interfaces", "formula": "Ga15La23C120H24O69Si120", "method": "Quenched from the melt with the learned potential PET-MAD, and partly relaxed in r²SCAN with the channel's inner planes held. The barriers use this stack's line-up, HSE06 edges for the channel, and dielectric-dependent PBE0 edges for the vibrating glass. The channel is two mirrored halves, whose backs are capped with hydrogen and face each other across a gap.", "check_against_measurements": {"summary": "Barriers for holes were compared with 18 photoemission values from three groups, mostly of simple oxides on GaN. A change of insulator within one group's values was 0.63 eV off, against 1.03 eV for predicting no change, but among the metal oxides alone it was hardly better than predicting no change. Barriers for electrons failed the same check (1.6 eV off, no better than no change), and oxynitrides, the interface's own dipole and the other properties are unchecked.", "properties": {"barrier for holes": {"bar": "missed, with an error in a change of 0.63 eV, where 0.5 was allowed and predicting no change gives 1.03", "least_change_taken_as_resolved": "0.65 eV"}}, "failed": {"barrier for electrons": "an error in a change of 1.63 eV, against a bar of 0.50 and 1.60 for predicting no change"}}, "known_limit": "Against 12 measured cases on GaN and SiC, ten of this method's conduction edges were within about 0.8 eV, as often high as low. MgO's was about 3 eV too low, and that of an oxide of Al and Ti 1.5 eV too high. So a change in the barrier for electrons between insulators was no better than predicting none.", "caveats": ["By our own rule, a cell is partly crystallised if its cations' strongest Bragg peak is over half a perfect crystal's. Glassy ones have 0.15 to 0.4 of it, and some lie between.", "The hybrid's gaps of these glasses can miss those of real films by about 2 eV either way. Silica's is 9.9 eV against a measured 8.9 (Afanas'ev and Stesmans, 2000), and MgO's barriers on GaN are 2.3 eV for holes and 0.1 for electrons, against a measured 1.2 and 2.8 (Supardan and colleagues, 2019)."], "quench_ps": 13.8, "partly_crystallised": false, "strongest_bragg_peak_of_the_cations": 0.231, "barriers_ev": {"electrons": -0.097, "holes": 2.32}, "r2scan_gap_at_one_k_point_ev": 2.702, "largest_force_left_ev_angstrom": 0.205, "structure_from_learned_potential": {"lattice_angstrom": [[9.228, 5.328, 0.0], [-9.228, 5.328, 0.0], [0.0, 0.0, 45.734]], "sites_fractional": [["Si", 0.0028, 0.5043, 0.5977], ["Si", 0.1636, 0.8342, 0.5992], ["Si", 0.0023, 0.006, 0.5991], ["Si", 0.1676, 0.3379, 0.5985], ["Si", 0.333, 0.6664, 0.5997], ["Si", 0.3369, 0.171, 0.5996], ["Si", 0.4993, 0.5005, 0.6], ["Si", 0.6675, 0.8422, 0.599], ["Si", 0.4967, 0.9996, 0.6005], ["Si", 0.6703, 0.3408, 0.598], ["Si", 0.8335, 0.6708, 0.5977], ["Si", 0.8354, 0.1727, 0.6004], ["C", 0.1695, 0.6709, 0.5854], ["C", 0.3319, 0.0014, 0.5862], ["C", 0.1694, 0.1706, 0.5857], ["C", 0.3356, 0.5027, 0.5856], ["C", 0.498, 0.8352, 0.5859], ["C", 0.502, 0.3373, 0.5855], ["C", 0.6652, 0.67, 0.5864], ["C", 0.836, 0.0064, 0.5857], ["C", 0.6655, 0.1687, 0.5868], ["C", 0.8355, 0.5051, 0.5843], ["C", 0.9997, 0.8375, 0.5854], ["C", 0.0003, 0.3361, 0.5851], ["Si", 0.1676, 0.6677, 0.5441], ["Si", 0.3331, 0.0001, 0.5445], ["Si", 0.1671, 0.1672, 0.5443], ["Si", 0.334, 0.5006, 0.5442], ["Si", 0.4993, 0.8336, 0.5444], ["Si", 0.5001, 0.3341, 0.5441], ["Si", 0.6658, 0.6669, 0.5444], ["Si", 0.834, 0.0014, 0.5443], ["Si", 0.6663, 0.1666, 0.5447], ["Si", 0.8336, 0.5007, 0.5435], ["Si", 0.0001, 0.8342, 0.544], ["Si", 0.9997, 0.3333, 0.544], ["C", 0.1667, 0.5, 0.5305], ["C", 0.3333, 0.8333, 0.5305], ["C", 0.1667, 1.0, 0.5305], ["C", 0.3333, 0.3333, 0.5305], ["C", 0.5, 0.6667, 0.5305], ["C", 0.5, 0.1667, 0.5305], ["C", 0.6667, 0.5, 0.5305], ["C", 0.8333, 0.8333, 0.5305], ["C", 0.6667, 1.0, 0.5305], ["C", 0.8333, 0.3333, 0.5305], ["C", 0.0, 0.6667, 0.5305], ["C", 0.0, 0.1667, 0.5305], ["Si", 0.1667, 0.5, 0.4891], ["Si", 0.3333, 0.8333, 0.4891], ["Si", 0.1667, 1.0, 0.4891], ["Si", 0.3333, 0.3333, 0.4891], ["Si", 0.5, 0.6667, 0.4891], ["Si", 0.5, 0.1667, 0.4891], ["Si", 0.6667, 0.5, 0.4891], ["Si", 0.8333, 0.8333, 0.4891], ["Si", 0.6667, 1.0, 0.4891], ["Si", 0.8333, 0.3333, 0.4891], ["Si", 0.0, 0.6667, 0.4891], ["Si", 0.0, 0.1667, 0.4891], ["C", 0.1667, 0.6667, 0.4753], ["C", 0.3333, 0.0, 0.4753], ["C", 0.1667, 0.1667, 0.4753], ["C", 0.3333, 0.5, 0.4753], ["C", 0.5, 0.8333, 0.4753], ["C", 0.5, 0.3333, 0.4753], ["C", 0.6667, 0.6667, 0.4753], ["C", 0.8333, 0.0, 0.4753], ["C", 0.6667, 0.1667, 0.4753], ["C", 0.8333, 0.5, 0.4753], ["C", 0.0, 0.8333, 0.4753], ["C", 0.0, 0.3333, 0.4753], ["Si", 0.1667, 0.6667, 0.434], ["Si", 0.3333, 0.0, 0.434], ["Si", 0.1667, 0.1667, 0.434], ["Si", 0.3333, 0.5, 0.434], ["Si", 0.5, 0.8333, 0.434], ["Si", 0.5, 0.3333, 0.434], ["Si", 0.6667, 0.6667, 0.434], ["Si", 0.8333, 0.0, 0.434], ["Si", 0.6667, 0.1667, 0.434], ["Si", 0.8333, 0.5, 0.434], ["Si", 0.0, 0.8333, 0.434], ["Si", 0.0, 0.3333, 0.434], ["C", 1.0, 0.5, 0.4204], ["C", 0.1667, 0.8333, 0.4204], ["C", 0.0, 0.0, 0.4204], ["C", 0.1667, 0.3333, 0.4204], ["C", 0.3333, 0.6667, 0.4204], ["C", 0.3333, 0.1667, 0.4204], ["C", 0.5, 0.5, 0.4204], ["C", 0.6667, 0.8333, 0.4204], ["C", 0.5, 1.0, 0.4204], ["C", 0.6667, 0.3333, 0.4204], ["C", 0.8333, 0.6667, 0.4204], ["C", 0.8333, 0.1667, 0.4204], ["Si", 1.0, 0.5, 0.379], ["Si", 0.1667, 0.8333, 0.379], ["Si", 0.0, 0.0, 0.379], ["Si", 0.1667, 0.3333, 0.379], ["Si", 0.3333, 0.6667, 0.379], ["Si", 0.3333, 0.1667, 0.379], ["Si", 0.5, 0.5, 0.379], ["Si", 0.6667, 0.8333, 0.379], ["Si", 0.5, 1.0, 0.379], ["Si", 0.6667, 0.3333, 0.379], ["Si", 0.8333, 0.6667, 0.379], ["Si", 0.8333, 0.1667, 0.379], ["C", 0.1667, 0.6667, 0.3652], ["C", 0.3333, 0.0, 0.3652], ["C", 0.1667, 0.1667, 0.3652], ["C", 0.3333, 0.5, 0.3652], ["C", 0.5, 0.8333, 0.3652], ["C", 0.5, 0.3333, 0.3652], ["C", 0.6667, 0.6667, 0.3652], ["C", 0.8333, 0.0, 0.3652], ["C", 0.6667, 0.1667, 0.3652], ["C", 0.8333, 0.5, 0.3652], ["C", 0.0, 0.8333, 0.3652], ["C", 0.0, 0.3333, 0.3652], ["H", 0.1667, 0.6667, 0.3418], ["H", 0.3333, 0.0, 0.3418], ["H", 0.1667, 0.1667, 0.3418], ["H", 0.3333, 0.5, 0.3418], ["H", 0.5, 0.8333, 0.3418], ["H", 0.5, 0.3333, 0.3418], ["H", 0.6667, 0.6667, 0.3418], ["H", 0.8333, 0.0, 0.3418], ["H", 0.6667, 0.1667, 0.3418], ["H", 0.8333, 0.5, 0.3418], ["H", 0.0, 0.8333, 0.3418], ["H", 0.0, 0.3333, 0.3418], ["Si", 0.0009, 0.4999, 0.0012], ["Si", 0.1695, 0.8351, 0.0005], ["Si", 0.9954, 0.9971, 0.999], ["Si", 0.1681, 0.3346, 0.9972], ["Si", 0.3354, 0.6677, 0.0002], ["Si", 0.3327, 0.1651, 0.9991], ["Si", 0.4978, 0.4961, 0.0009], ["Si", 0.6669, 0.8302, 0.0022], ["Si", 0.5001, 0.9983, 0.999], ["Si", 0.6695, 0.3335, 0.998], ["Si", 0.8386, 0.6656, 0.0025], ["Si", 0.8337, 0.166, 0.9987], ["C", 0.1681, 0.6674, 0.014], ["C", 0.3351, 0.0002, 0.0134], ["C", 0.1651, 0.1661, 0.0122], ["C", 0.3326, 0.499, 0.0133], ["C", 0.501, 0.8337, 0.014], ["C", 0.5009, 0.3311, 0.013], ["C", 0.6679, 0.6629, 0.0145], ["C", 0.8324, 0.9998, 0.0139], ["C", 0.6667, 0.166, 0.0125], ["C", 0.8336, 0.4974, 0.0144], ["C", 0.0027, 0.8348, 0.014], ["C", 0.0014, 0.3325, 0.0127], ["Si", 0.167, 0.6669, 0.0552], ["Si", 0.3338, 0.0002, 0.0549], ["Si", 0.1663, 0.1669, 0.0542], ["Si", 0.3326, 0.4993, 0.0548], ["Si", 0.5001, 0.8338, 0.0552], ["Si", 0.5003, 0.3326, 0.0547], ["Si", 0.6667, 0.6657, 0.0557], ["Si", 0.8335, 0.0006, 0.0551], ["Si", 0.6665, 0.1665, 0.0544], ["Si", 0.8328, 0.4989, 0.0554], ["Si", 0.0009, 0.8342, 0.0553], ["Si", 0.0005, 0.3328, 0.0546], ["C", 0.1667, 0.5, 0.0687], ["C", 0.3333, 0.8333, 0.0687], ["C", 0.1667, 1.0, 0.0687], ["C", 0.3333, 0.3333, 0.0687], ["C", 0.5, 0.6667, 0.0687], ["C", 0.5, 0.1667, 0.0687], ["C", 0.6667, 0.5, 0.0687], ["C", 0.8333, 0.8333, 0.0687], ["C", 0.6667, 1.0, 0.0687], ["C", 0.8333, 0.3333, 0.0687], ["C", 0.0, 0.6667, 0.0687], ["C", 0.0, 0.1667, 0.0687], ["Si", 0.1667, 0.5, 0.1101], ["Si", 0.3333, 0.8333, 0.1101], ["Si", 0.1667, 1.0, 0.1101], ["Si", 0.3333, 0.3333, 0.1101], ["Si", 0.5, 0.6667, 0.1101], ["Si", 0.5, 0.1667, 0.1101], ["Si", 0.6667, 0.5, 0.1101], ["Si", 0.8333, 0.8333, 0.1101], ["Si", 0.6667, 1.0, 0.1101], ["Si", 0.8333, 0.3333, 0.1101], ["Si", 0.0, 0.6667, 0.1101], ["Si", 0.0, 0.1667, 0.1101], ["C", 0.1667, 0.6667, 0.1239], ["C", 0.3333, 0.0, 0.1239], ["C", 0.1667, 0.1667, 0.1239], ["C", 0.3333, 0.5, 0.1239], ["C", 0.5, 0.8333, 0.1239], ["C", 0.5, 0.3333, 0.1239], ["C", 0.6667, 0.6667, 0.1239], ["C", 0.8333, 0.0, 0.1239], ["C", 0.6667, 0.1667, 0.1239], ["C", 0.8333, 0.5, 0.1239], ["C", 0.0, 0.8333, 0.1239], ["C", 0.0, 0.3333, 0.1239], ["Si", 0.1667, 0.6667, 0.1652], ["Si", 0.3333, 0.0, 0.1652], ["Si", 0.1667, 0.1667, 0.1652], ["Si", 0.3333, 0.5, 0.1652], ["Si", 0.5, 0.8333, 0.1652], ["Si", 0.5, 0.3333, 0.1652], ["Si", 0.6667, 0.6667, 0.1652], ["Si", 0.8333, 0.0, 0.1652], ["Si", 0.6667, 0.1667, 0.1652], ["Si", 0.8333, 0.5, 0.1652], ["Si", 0.0, 0.8333, 0.1652], ["Si", 0.0, 0.3333, 0.1652], ["C", 1.0, 0.5, 0.1788], ["C", 0.1667, 0.8333, 0.1788], ["C", 0.0, 0.0, 0.1788], ["C", 0.1667, 0.3333, 0.1788], ["C", 0.3333, 0.6667, 0.1788], ["C", 0.3333, 0.1667, 0.1788], ["C", 0.5, 0.5, 0.1788], ["C", 0.6667, 0.8333, 0.1788], ["C", 0.5, 1.0, 0.1788], ["C", 0.6667, 0.3333, 0.1788], ["C", 0.8333, 0.6667, 0.1788], ["C", 0.8333, 0.1667, 0.1788], ["Si", 1.0, 0.5, 0.2202], ["Si", 0.1667, 0.8333, 0.2202], ["Si", 0.0, 0.0, 0.2202], ["Si", 0.1667, 0.3333, 0.2202], ["Si", 0.3333, 0.6667, 0.2202], ["Si", 0.3333, 0.1667, 0.2202], ["Si", 0.5, 0.5, 0.2202], ["Si", 0.6667, 0.8333, 0.2202], ["Si", 0.5, 1.0, 0.2202], ["Si", 0.6667, 0.3333, 0.2202], ["Si", 0.8333, 0.6667, 0.2202], ["Si", 0.8333, 0.1667, 0.2202], ["C", 0.1667, 0.6667, 0.234], ["C", 0.3333, 0.0, 0.234], ["C", 0.1667, 0.1667, 0.234], ["C", 0.3333, 0.5, 0.234], ["C", 0.5, 0.8333, 0.234], ["C", 0.5, 0.3333, 0.234], ["C", 0.6667, 0.6667, 0.234], ["C", 0.8333, 0.0, 0.234], ["C", 0.6667, 0.1667, 0.234], ["C", 0.8333, 0.5, 0.234], ["C", 0.0, 0.8333, 0.234], ["C", 0.0, 0.3333, 0.234], ["H", 0.1667, 0.6667, 0.2574], ["H", 0.3333, 0.0, 0.2574], ["H", 0.1667, 0.1667, 0.2574], ["H", 0.3333, 0.5, 0.2574], ["H", 0.5, 0.8333, 0.2574], ["H", 0.5, 0.3333, 0.2574], ["H", 0.6667, 0.6667, 0.2574], ["H", 0.8333, 0.0, 0.2574], ["H", 0.6667, 0.1667, 0.2574], ["H", 0.8333, 0.5, 0.2574], ["H", 0.0, 0.8333, 0.2574], ["H", 0.0, 0.3333, 0.2574], ["O", 0.1884, 0.533, 0.804], ["La", 0.0064, 0.1951, 0.6719], ["Ga", 0.4121, 0.3199, 0.6623], ["Ga", 0.6485, 0.0376, 0.726], ["O", 0.7981, 0.1507, 0.7003], ["Ga", 0.5213, 0.6946, 0.791], ["O", 0.5037, 0.5042, 0.9646], ["O", 0.8693, 0.7054, 0.8474], ["O", 0.301, 0.9364, 0.7694], ["O", 0.693, 0.125, 0.7627], ["O", 0.8541, 0.5036, 0.6902], ["O", 0.5258, 0.3041, 0.6921], ["O", 0.1294, 0.7229, 0.7149], ["O", 0.8382, 0.1813, 0.6362], ["La", 0.1459, 0.1386, 0.9304], ["O", 0.6941, 0.1097, 0.8388], ["O", 0.6699, 0.8565, 0.6341], ["O", 0.4192, 0.6677, 0.6895], ["La", 0.6445, 0.1809, 0.6684], ["La", 0.9487, 0.1943, 0.8542], ["O", 0.5306, 0.8593, 0.8034], ["O", 0.2972, 0.1637, 0.8071], ["O", 0.1716, 0.833, 0.964], ["O", 0.6876, 0.3352, 0.8142], ["Ga", 0.7096, 0.279, 0.8526], ["O", 0.625, 0.6002, 0.7158], ["Ga", 0.5088, 0.6792, 0.725], ["Ga", 0.0252, 0.5231, 0.7061], ["O", 0.0914, 0.9816, 0.8756], ["O", 0.3202, 0.6538, 0.866], ["O", 0.3494, 0.3146, 0.9044], ["O", 0.3325, 0.1616, 0.9635], ["Ga", 0.8573, 0.5213, 0.6508], ["O", 0.835, 0.1662, 0.963], ["O", 0.9957, 0.507, 0.9654], ["O", 0.5723, 0.2995, 0.8733], ["La", 0.3186, 0.1921, 0.8584], ["La", 0.1532, 0.7683, 0.878], ["O", 0.7032, 0.7302, 0.7783], ["O", 0.9271, 0.6357, 0.9106], ["O", 0.3524, 0.1774, 0.6351], ["La", 0.8829, 0.361, 0.778], ["O", 0.3321, 0.9489, 0.841], ["Ga", 0.2885, 0.5287, 0.8368], ["Ga", 0.9081, 0.8906, 0.8582], ["O", 0.1482, 0.8278, 0.6353], ["O", 0.8349, 0.6687, 0.6343], ["La", 0.6722, 0.7106, 0.6667], ["La", 0.2185, 0.6861, 0.765], ["Ga", 0.571, 0.412, 0.7278], ["La", 0.36, 0.5462, 0.9234], ["La", 0.7436, 0.9726, 0.9273], ["O", 0.4963, 0.4934, 0.637], ["La", 0.9054, 0.3444, 0.9245], ["La", 0.2936, 0.0727, 0.7287], ["Ga", 0.029, 0.6715, 0.9449], ["O", 0.6668, 0.8108, 0.9666], ["La", 0.2468, 0.3336, 0.7852], ["O", 0.7308, 0.467, 0.7521], ["Ga", 0.2775, 0.5018, 0.6637], ["O", 0.2026, 0.3295, 0.8432], ["O", 0.992, 0.2053, 0.9045], ["O", 0.0293, 0.958, 0.7571], ["O", 0.176, 0.3431, 0.961], ["O", 0.775, 0.9291, 0.8746], ["O", 0.2838, 0.3473, 0.6833], ["O", 0.1807, 0.6636, 0.9203], ["O", 0.0092, 0.0121, 0.6354], ["O", 0.493, 0.8095, 0.9149], ["O", 0.4811, 0.0091, 0.7074], ["Ga", 0.3527, 0.8304, 0.9383], ["O", 0.978, 0.9871, 0.9635], ["O", 0.685, 0.1375, 0.9065], ["O", 0.6862, 0.3646, 0.6342], ["O", 0.002, 0.5126, 0.633], ["O", 0.6345, 0.6482, 0.9138], ["O", 0.9907, 0.2271, 0.789], ["O", 0.0996, 0.4478, 0.6812], ["O", 0.4915, 0.9895, 0.9627], ["O", 0.337, 0.9517, 0.9068], ["O", 0.3262, 0.6558, 0.6359], ["La", 0.3142, 0.8242, 0.6727], ["O", 0.0432, 0.4626, 0.7424], ["La", 0.5062, 0.184, 0.9277], ["La", 0.8255, 0.9891, 0.7773], ["O", 0.6777, 0.336, 0.9621], ["O", 0.2188, 0.9963, 0.6838], ["O", 0.4604, 0.5429, 0.8174], ["O", 0.9098, 0.8327, 0.6863], ["La", 0.7369, 0.5652, 0.802], ["Ga", 0.6791, 0.6536, 0.952], ["Ga", 0.0615, 0.9066, 0.6599], ["O", 0.3991, 0.6082, 0.7582], ["O", 0.4878, 0.9924, 0.6365], ["O", 0.943, 0.9852, 0.8222], ["O", 0.403, 0.306, 0.7489], ["La", 0.7264, 0.549, 0.8845], ["O", 0.3417, 0.6773, 0.9647], ["La", 0.5017, 0.0699, 0.8003], ["O", 0.8461, 0.6662, 0.9658], ["La", 0.5241, 0.9, 0.8667], ["La", 0.8976, 0.7212, 0.732], ["La", 0.1138, 0.9185, 0.8026], ["O", 0.8898, 0.3901, 0.8687], ["O", 0.9824, 0.6698, 0.7825], ["O", 0.1702, 0.3457, 0.6339], ["O", 0.652, 0.8696, 0.7315]]}, "structure_after_r2scan": {"lattice_angstrom": [[9.228, 5.328, 0.0], [-9.228, 5.328, 0.0], [0.0, 0.0, 45.734]], "sites_fractional": [["Si", 0.0019, 0.5022, 0.5979], ["Si", 0.1621, 0.8316, 0.5989], ["Si", 0.0005, 0.0025, 0.5996], ["Si", 0.1667, 0.3346, 0.598], ["Si", 0.3324, 0.6639, 0.5988], ["Si", 0.3346, 0.167, 0.5991], ["Si", 0.4968, 0.497, 0.6003], ["Si", 0.6659, 0.8391, 0.5995], ["Si", 0.4954, 0.997, 0.6001], ["Si", 0.6687, 0.3374, 0.5983], ["Si", 0.8319, 0.6673, 0.5979], ["Si", 0.8352, 0.1699, 0.6006], ["C", 0.1682, 0.6686, 0.5851], ["C", 0.3306, 0.9985, 0.5858], ["C", 0.1671, 0.1669, 0.5856], ["C", 0.3344, 0.4997, 0.5851], ["C", 0.498, 0.8333, 0.5855], ["C", 0.5008, 0.3346, 0.5856], ["C", 0.6637, 0.6673, 0.5867], ["C", 0.8348, 0.0034, 0.586], ["C", 0.6653, 0.1666, 0.5869], ["C", 0.834, 0.5022, 0.5845], ["C", 0.9978, 0.8346, 0.5855], ["C", 0.9995, 0.3341, 0.5851], ["Si", 0.1673, 0.6673, 0.544], ["Si", 0.3328, 0.9994, 0.5444], ["Si", 0.1665, 0.1663, 0.5443], ["Si", 0.3339, 0.5, 0.5441], ["Si", 0.4994, 0.8333, 0.5444], ["Si", 0.5, 0.3338, 0.5442], ["Si", 0.6655, 0.6664, 0.5446], ["Si", 0.8339, 0.001, 0.5446], ["Si", 0.6663, 0.1663, 0.5448], ["Si", 0.8333, 0.5003, 0.5437], ["Si", 0.9996, 0.8338, 0.5441], ["Si", 0.9995, 0.333, 0.5441], ["C", 0.1667, 0.5, 0.5305], ["C", 0.3333, 0.8333, 0.5305], ["C", 0.1667, 1.0, 0.5305], ["C", 0.3333, 0.3333, 0.5305], ["C", 0.5, 0.6667, 0.5305], ["C", 0.5, 0.1667, 0.5305], ["C", 0.6667, 0.5, 0.5305], ["C", 0.8333, 0.8333, 0.5305], ["C", 0.6667, 1.0, 0.5305], ["C", 0.8333, 0.3333, 0.5305], ["C", 0.0, 0.6667, 0.5305], ["C", 0.0, 0.1667, 0.5305], ["Si", 0.1667, 0.5, 0.4891], ["Si", 0.3333, 0.8333, 0.4891], ["Si", 0.1667, 1.0, 0.4891], ["Si", 0.3333, 0.3333, 0.4891], ["Si", 0.5, 0.6667, 0.4891], ["Si", 0.5, 0.1667, 0.4891], ["Si", 0.6667, 0.5, 0.4891], ["Si", 0.8333, 0.8333, 0.4891], ["Si", 0.6667, 1.0, 0.4891], ["Si", 0.8333, 0.3333, 0.4891], ["Si", 0.0, 0.6667, 0.4891], ["Si", 0.0, 0.1667, 0.4891], ["C", 0.1667, 0.6667, 0.4753], ["C", 0.3333, 0.0, 0.4753], ["C", 0.1667, 0.1667, 0.4753], ["C", 0.3333, 0.5, 0.4753], ["C", 0.5, 0.8333, 0.4753], ["C", 0.5, 0.3333, 0.4753], ["C", 0.6667, 0.6667, 0.4753], ["C", 0.8333, 0.0, 0.4753], ["C", 0.6667, 0.1667, 0.4753], ["C", 0.8333, 0.5, 0.4753], ["C", 0.0, 0.8333, 0.4753], ["C", 0.0, 0.3333, 0.4753], ["Si", 0.1667, 0.6667, 0.434], ["Si", 0.3333, 0.0, 0.434], ["Si", 0.1667, 0.1667, 0.434], ["Si", 0.3333, 0.5, 0.434], ["Si", 0.5, 0.8333, 0.434], ["Si", 0.5, 0.3333, 0.434], ["Si", 0.6667, 0.6667, 0.434], ["Si", 0.8333, 0.0, 0.434], ["Si", 0.6667, 0.1667, 0.434], ["Si", 0.8333, 0.5, 0.434], ["Si", 0.0, 0.8333, 0.434], ["Si", 0.0, 0.3333, 0.434], ["C", 1.0, 0.5, 0.4204], ["C", 0.1667, 0.8333, 0.4204], ["C", 0.0, 0.0, 0.4204], ["C", 0.1667, 0.3333, 0.4204], ["C", 0.3333, 0.6667, 0.4204], ["C", 0.3333, 0.1667, 0.4204], ["C", 0.5, 0.5, 0.4204], ["C", 0.6667, 0.8333, 0.4204], ["C", 0.5, 1.0, 0.4204], ["C", 0.6667, 0.3333, 0.4204], ["C", 0.8333, 0.6667, 0.4204], ["C", 0.8333, 0.1667, 0.4204], ["Si", 1.0, 0.5, 0.379], ["Si", 0.1667, 0.8333, 0.379], ["Si", 0.0, 0.0, 0.379], ["Si", 0.1667, 0.3333, 0.379], ["Si", 0.3333, 0.6667, 0.379], ["Si", 0.3333, 0.1667, 0.379], ["Si", 0.5, 0.5, 0.379], ["Si", 0.6667, 0.8333, 0.379], ["Si", 0.5, 1.0, 0.379], ["Si", 0.6667, 0.3333, 0.379], ["Si", 0.8333, 0.6667, 0.379], ["Si", 0.8333, 0.1667, 0.379], ["C", 0.1667, 0.6667, 0.3652], ["C", 0.3333, 0.0, 0.3652], ["C", 0.1667, 0.1667, 0.3652], ["C", 0.3333, 0.5, 0.3652], ["C", 0.5, 0.8333, 0.3652], ["C", 0.5, 0.3333, 0.3652], ["C", 0.6667, 0.6667, 0.3652], ["C", 0.8333, 0.0, 0.3652], ["C", 0.6667, 0.1667, 0.3652], ["C", 0.8333, 0.5, 0.3652], ["C", 0.0, 0.8333, 0.3652], ["C", 0.0, 0.3333, 0.3652], ["H", 0.1667, 0.6667, 0.3418], ["H", 0.3333, 0.0, 0.3418], ["H", 0.1667, 0.1667, 0.3418], ["H", 0.3333, 0.5, 0.3418], ["H", 0.5, 0.8333, 0.3418], ["H", 0.5, 0.3333, 0.3418], ["H", 0.6667, 0.6667, 0.3418], ["H", 0.8333, 0.0, 0.3418], ["H", 0.6667, 0.1667, 0.3418], ["H", 0.8333, 0.5, 0.3418], ["H", 0.0, 0.8333, 0.3418], ["H", 0.0, 0.3333, 0.3418], ["Si", 0.9993, 0.4979, 0.0014], ["Si", 0.1669, 0.8314, 0.0007], ["Si", 0.9962, 0.9968, 0.9989], ["Si", 0.168, 0.3336, 0.9971], ["Si", 0.3345, 0.6674, 0.0002], ["Si", 0.3328, 0.1646, 0.0002], ["Si", 0.4978, 0.4961, 0.001], ["Si", 0.6669, 0.8313, 0.0021], ["Si", 0.4988, 0.9969, 0.9995], ["Si", 0.6678, 0.3335, 0.9988], ["Si", 0.8376, 0.6653, 0.0028], ["Si", 0.833, 0.1656, 0.9985], ["C", 0.1671, 0.6654, 0.0142], ["C", 0.3332, 0.9978, 0.0136], ["C", 0.165, 0.1657, 0.0124], ["C", 0.3322, 0.4988, 0.0131], ["C", 0.5007, 0.8328, 0.0141], ["C", 0.5001, 0.3314, 0.0137], ["C", 0.6677, 0.6638, 0.0144], ["C", 0.8328, 0.9996, 0.0137], ["C", 0.666, 0.1652, 0.0126], ["C", 0.8332, 0.4976, 0.0147], ["C", 0.0019, 0.834, 0.014], ["C", 0.0011, 0.3314, 0.0126], ["Si", 0.1669, 0.6664, 0.0552], ["Si", 0.3333, 0.9995, 0.0549], ["Si", 0.166, 0.1668, 0.0542], ["Si", 0.3323, 0.4991, 0.0547], ["Si", 0.5001, 0.8337, 0.0552], ["Si", 0.5001, 0.3328, 0.0549], ["Si", 0.6668, 0.6658, 0.0556], ["Si", 0.8335, 0.0006, 0.0549], ["Si", 0.6664, 0.1662, 0.0544], ["Si", 0.8327, 0.4989, 0.0555], ["Si", 0.0008, 0.834, 0.0553], ["Si", 0.0004, 0.3326, 0.0544], ["C", 0.1667, 0.5, 0.0687], ["C", 0.3333, 0.8333, 0.0687], ["C", 0.1667, 1.0, 0.0687], ["C", 0.3333, 0.3333, 0.0687], ["C", 0.5, 0.6667, 0.0687], ["C", 0.5, 0.1667, 0.0687], ["C", 0.6667, 0.5, 0.0687], ["C", 0.8333, 0.8333, 0.0687], ["C", 0.6667, 1.0, 0.0687], ["C", 0.8333, 0.3333, 0.0687], ["C", 0.0, 0.6667, 0.0687], ["C", 0.0, 0.1667, 0.0687], ["Si", 0.1667, 0.5, 0.1101], ["Si", 0.3333, 0.8333, 0.1101], ["Si", 0.1667, 1.0, 0.1101], ["Si", 0.3333, 0.3333, 0.1101], ["Si", 0.5, 0.6667, 0.1101], ["Si", 0.5, 0.1667, 0.1101], ["Si", 0.6667, 0.5, 0.1101], ["Si", 0.8333, 0.8333, 0.1101], ["Si", 0.6667, 1.0, 0.1101], ["Si", 0.8333, 0.3333, 0.1101], ["Si", 0.0, 0.6667, 0.1101], ["Si", 0.0, 0.1667, 0.1101], ["C", 0.1667, 0.6667, 0.1239], ["C", 0.3333, 0.0, 0.1239], ["C", 0.1667, 0.1667, 0.1239], ["C", 0.3333, 0.5, 0.1239], ["C", 0.5, 0.8333, 0.1239], ["C", 0.5, 0.3333, 0.1239], ["C", 0.6667, 0.6667, 0.1239], ["C", 0.8333, 0.0, 0.1239], ["C", 0.6667, 0.1667, 0.1239], ["C", 0.8333, 0.5, 0.1239], ["C", 0.0, 0.8333, 0.1239], ["C", 0.0, 0.3333, 0.1239], ["Si", 0.1667, 0.6667, 0.1652], ["Si", 0.3333, 0.0, 0.1652], ["Si", 0.1667, 0.1667, 0.1652], ["Si", 0.3333, 0.5, 0.1652], ["Si", 0.5, 0.8333, 0.1652], ["Si", 0.5, 0.3333, 0.1652], ["Si", 0.6667, 0.6667, 0.1652], ["Si", 0.8333, 0.0, 0.1652], ["Si", 0.6667, 0.1667, 0.1652], ["Si", 0.8333, 0.5, 0.1652], ["Si", 0.0, 0.8333, 0.1652], ["Si", 0.0, 0.3333, 0.1652], ["C", 1.0, 0.5, 0.1788], ["C", 0.1667, 0.8333, 0.1788], ["C", 0.0, 0.0, 0.1788], ["C", 0.1667, 0.3333, 0.1788], ["C", 0.3333, 0.6667, 0.1788], ["C", 0.3333, 0.1667, 0.1788], ["C", 0.5, 0.5, 0.1788], ["C", 0.6667, 0.8333, 0.1788], ["C", 0.5, 1.0, 0.1788], ["C", 0.6667, 0.3333, 0.1788], ["C", 0.8333, 0.6667, 0.1788], ["C", 0.8333, 0.1667, 0.1788], ["Si", 1.0, 0.5, 0.2202], ["Si", 0.1667, 0.8333, 0.2202], ["Si", 0.0, 0.0, 0.2202], ["Si", 0.1667, 0.3333, 0.2202], ["Si", 0.3333, 0.6667, 0.2202], ["Si", 0.3333, 0.1667, 0.2202], ["Si", 0.5, 0.5, 0.2202], ["Si", 0.6667, 0.8333, 0.2202], ["Si", 0.5, 1.0, 0.2202], ["Si", 0.6667, 0.3333, 0.2202], ["Si", 0.8333, 0.6667, 0.2202], ["Si", 0.8333, 0.1667, 0.2202], ["C", 0.1667, 0.6667, 0.234], ["C", 0.3333, 0.0, 0.234], ["C", 0.1667, 0.1667, 0.234], ["C", 0.3333, 0.5, 0.234], ["C", 0.5, 0.8333, 0.234], ["C", 0.5, 0.3333, 0.234], ["C", 0.6667, 0.6667, 0.234], ["C", 0.8333, 0.0, 0.234], ["C", 0.6667, 0.1667, 0.234], ["C", 0.8333, 0.5, 0.234], ["C", 0.0, 0.8333, 0.234], ["C", 0.0, 0.3333, 0.234], ["H", 0.1667, 0.6667, 0.2574], ["H", 0.3333, 0.0, 0.2574], ["H", 0.1667, 0.1667, 0.2574], ["H", 0.3333, 0.5, 0.2574], ["H", 0.5, 0.8333, 0.2574], ["H", 0.5, 0.3333, 0.2574], ["H", 0.6667, 0.6667, 0.2574], ["H", 0.8333, 0.0, 0.2574], ["H", 0.6667, 0.1667, 0.2574], ["H", 0.8333, 0.5, 0.2574], ["H", 0.0, 0.8333, 0.2574], ["H", 0.0, 0.3333, 0.2574], ["O", 0.2187, 0.5021, 0.8077], ["La", 0.0161, 0.1985, 0.6718], ["Ga", 0.4077, 0.3027, 0.6622], ["Ga", 0.6377, 0.9891, 0.7224], ["O", 0.7991, 0.145, 0.7047], ["Ga", 0.5185, 0.6452, 0.7897], ["O", 0.5064, 0.5071, 0.9649], ["O", 0.8272, 0.6593, 0.8482], ["O", 0.2895, 0.8815, 0.7731], ["O", 0.6515, 0.0469, 0.7612], ["O", 0.8614, 0.4955, 0.6903], ["O", 0.5237, 0.2818, 0.6898], ["O", 0.1396, 0.7243, 0.7149], ["O", 0.8409, 0.1773, 0.6367], ["La", 0.1575, 0.1337, 0.9312], ["O", 0.6808, 0.0737, 0.8412], ["O", 0.6667, 0.8509, 0.6347], ["O", 0.42, 0.6548, 0.6878], ["La", 0.6471, 0.1694, 0.6682], ["La", 0.9495, 0.1636, 0.8551], ["O", 0.5445, 0.8121, 0.8062], ["O", 0.2987, 0.1146, 0.8074], ["O", 0.1632, 0.82, 0.964], ["O", 0.725, 0.2903, 0.8048], ["Ga", 0.7336, 0.2657, 0.8459], ["O", 0.605, 0.5579, 0.7136], ["Ga", 0.4968, 0.6441, 0.7232], ["Ga", 0.0429, 0.5305, 0.7037], ["O", 0.0804, 0.9412, 0.8687], ["O", 0.3669, 0.5839, 0.8709], ["O", 0.3944, 0.2978, 0.9032], ["O", 0.3349, 0.1615, 0.9648], ["Ga", 0.8537, 0.5146, 0.6508], ["O", 0.8338, 0.1647, 0.9629], ["O", 0.9919, 0.5019, 0.9656], ["O", 0.5918, 0.3105, 0.8546], ["La", 0.3283, 0.1518, 0.8587], ["La", 0.1442, 0.7595, 0.8797], ["O", 0.7022, 0.6838, 0.7761], ["O", 0.9076, 0.6019, 0.9107], ["O", 0.3458, 0.1668, 0.6344], ["La", 0.8389, 0.2918, 0.7599], ["O", 0.3368, 0.8998, 0.8443], ["Ga", 0.3096, 0.4734, 0.8386], ["Ga", 0.8871, 0.8506, 0.8563], ["O", 0.1453, 0.8223, 0.635], ["O", 0.8316, 0.6624, 0.6346], ["La", 0.6737, 0.7086, 0.6674], ["La", 0.1968, 0.6324, 0.7702], ["Ga", 0.5432, 0.3694, 0.7262], ["La", 0.3651, 0.5526, 0.9241], ["La", 0.7328, 0.9779, 0.9267], ["O", 0.4884, 0.4869, 0.6375], ["La", 0.9272, 0.3486, 0.923], ["La", 0.2665, 0.0062, 0.73], ["Ga", 0.0098, 0.6598, 0.9454], ["O", 0.6674, 0.8149, 0.9661], ["La", 0.2317, 0.2806, 0.7843], ["O", 0.7045, 0.4185, 0.7495], ["Ga", 0.2903, 0.4958, 0.6615], ["O", 0.2025, 0.2739, 0.8425], ["O", 0.9967, 0.1868, 0.905], ["O", 0.0264, 0.922, 0.7577], ["O", 0.1776, 0.3392, 0.9607], ["O", 0.7788, 0.912, 0.876], ["O", 0.2846, 0.3383, 0.6829], ["O", 0.1731, 0.6495, 0.9197], ["O", 0.005, 0.0052, 0.6362], ["O", 0.4763, 0.8221, 0.9123], ["O", 0.4802, 0.9795, 0.7042], ["Ga", 0.3347, 0.8276, 0.9388], ["O", 0.9852, 0.9881, 0.9633], ["O", 0.703, 0.1677, 0.9083], ["O", 0.6835, 0.3571, 0.6347], ["O", 0.0006, 0.5103, 0.6332], ["O", 0.6288, 0.6529, 0.9142], ["O", 0.983, 0.1912, 0.7786], ["O", 0.1133, 0.4518, 0.6792], ["O", 0.4879, 0.9845, 0.9632], ["O", 0.295, 0.9529, 0.9116], ["O", 0.3275, 0.6515, 0.6346], ["La", 0.3122, 0.811, 0.6702], ["O", 0.0485, 0.4522, 0.7388], ["La", 0.5088, 0.1754, 0.9303], ["La", 0.8106, 0.9456, 0.7769], ["O", 0.6721, 0.3383, 0.9632], ["O", 0.215, 0.9916, 0.6834], ["O", 0.4694, 0.4886, 0.8148], ["O", 0.9083, 0.8113, 0.6875], ["La", 0.7178, 0.5044, 0.8035], ["Ga", 0.6796, 0.6579, 0.952], ["Ga", 0.0562, 0.8958, 0.6602], ["O", 0.3957, 0.58, 0.7572], ["O", 0.4867, 0.9887, 0.6361], ["O", 0.9229, 0.9497, 0.8209], ["O", 0.3765, 0.2535, 0.7469], ["La", 0.6874, 0.5103, 0.8872], ["O", 0.3402, 0.6794, 0.9646], ["La", 0.4941, 0.0281, 0.8016], ["O", 0.8449, 0.6674, 0.9658], ["La", 0.5272, 0.8389, 0.8607], ["La", 0.8706, 0.6796, 0.733], ["La", 0.0952, 0.8752, 0.8027], ["O", 0.9083, 0.3606, 0.8645], ["O", 0.9666, 0.6333, 0.7829], ["O", 0.1713, 0.3396, 0.6334], ["O", 0.6606, 0.8306, 0.725]]}, "definitions": "The barrier for holes is the channel's valence edge less the insulator's, and that for electrons is the insulator's conduction edge less the channel's. By our own rule, the glass's valence edge passes over one filled level for every 20 anions, which in oxides usually puts it 0.2 to 0.7 eV under the highest, and with nitrogen can put it further. Its conduction edge passes over up to as many empty levels that are spread over fewer than ten atoms.", "run_times": ["r²SCAN and HSE06 on the channel's crystal (8 atoms): 8 s on 16 vCPUs (Intel Xeon).", "melt, quench and vibrations of the glass with PET-MAD, 6 runs (100 atoms): 925 to 2,149 s each on 4 vCPUs (AMD EPYC, Intel Xeon).", "r²SCAN relaxation of the glass in the DFT code, 6 runs (100 atoms): 144 to 600 s each on 16 vCPUs (AMD EPYC).", "levels of the glass in the DFT code, once with HSE06 and twice with dielectric-dependent PBE0, 6 runs (100 atoms): 343 to 1,923 s each on 16 vCPUs (AMD EPYC, Intel Xeon).", "melt and quench of the insulator on the channel with PET-MAD, 10 runs (275 atoms): 836 to 1,544 s each on 16 vCPUs (AMD EPYC, Intel Xeon).", "r²SCAN relaxation of the stack in the DFT code, 10 runs (371 atoms): 251 to 523 s each on 16 vCPUs (AMD EPYC, Intel Xeon)."]}